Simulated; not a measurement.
{"material": "amorphous La₀.₆Ga₀.₄O₁.₅ on 4H-SiC", "family": "amorphous insulators on GaN and silicon carbide", "design": {"channel": "4H-SiC", "host": "La", "guest": "Ga", "share": 0.4, "nitrogen": 0}, "what": "one cell of amorphous La₀.₆Ga₀.₄O₁.₅", "formula": "Ga16La24O60", "method": "Quenched from the melt with the learned potential PET-MAD, which also gave the vibrations, and relaxed with its cell in r²SCAN (our DFT code). The gap with vibrations is from one snapshot, so its difference from the gap at rest is noisy. A gap is at Γ. It passes over one filled level for every 20 anions, and up to as many empty ones that are spread over fewer than ten atoms. The optical permittivity is from r²SCAN in VASP.", "check_against_measurements": {"summary": "Barriers for holes were compared with 18 photoemission values from three groups, mostly of simple oxides on GaN. A change of insulator within one group's values was 0.63 eV off, against 1.03 eV for predicting no change, but among the metal oxides alone it was hardly better than predicting no change. Barriers for electrons failed the same check (1.6 eV off, no better than no change), and oxynitrides, the interface's own dipole and the other properties are unchecked.", "properties": {"barrier for holes": {"bar": "missed, with an error in a change of 0.63 eV, where 0.5 was allowed and predicting no change gives 1.03", "least_change_taken_as_resolved": "0.65 eV"}}, "failed": {"barrier for electrons": "an error in a change of 1.63 eV, against a bar of 0.50 and 1.60 for predicting no change"}}, "known_limit": "Against 12 measured cases on GaN and SiC, ten of this method's conduction edges were within about 0.8 eV, as often high as low. MgO's was about 3 eV too low, and that of an oxide of Al and Ti 1.5 eV too high. So a change in the barrier for electrons between insulators was no better than predicting none.", "caveats": ["By our own rule, a cell is partly crystallised if its cations' strongest Bragg peak is over half a perfect crystal's. Glassy ones have 0.15 to 0.4 of it, and some lie between.", "The hybrid's gaps of these glasses can miss those of real films by about 2 eV either way. Silica's is 9.9 eV against a measured 8.9 (Afanas'ev and Stesmans, 2000), and MgO's barriers on GaN are 2.3 eV for holes and 0.1 for electrons, against a measured 1.2 and 2.8 (Supardan and colleagues, 2019)."], "quench_ps": 14.1, "partly_crystallised": false, "density_g_cm3": 5.426, "optical_permittivity_zz": 3.667, "gap_ev": {"r2scan": 3.617, "hse06": 4.644, "dielectric_dependent_pbe0": 5.582, "dielectric_dependent_pbe0_with_vibrations": 5.246}, "cations": {"Ga": {"anions_around": 4.125, "median_bond_angstrom": 1.865}, "La": {"anions_around": 6.208, "median_bond_angstrom": 2.466}}, "largest_force_left_ev_angstrom": 0.047, "structure_from_learned_potential": {"lattice_angstrom": [[11.876, 0.0, 0.0], [0.0, 11.876, 0.0], [0.0, 0.0, 11.876]], "sites_fractional": [["La", 0.0252, 0.5068, 0.7917], ["La", 0.8652, 0.4081, 0.0436], ["O", 0.0837, 0.6337, 0.2932], ["Ga", 0.884, 0.3516, 0.4008], ["Ga", 0.7136, 0.153, 0.0232], ["O", 0.0738, 0.052, 0.846], ["La", 0.2803, 0.0357, 0.8527], ["Ga", 0.3693, 0.8674, 0.6428], ["O", 0.6881, 0.4649, 0.9843], ["O", 0.0051, 0.1288, 0.1477], ["La", 0.561, 0.6907, 0.509], ["O", 0.7357, 0.4017, 0.3662], ["La", 0.1734, 0.7112, 0.1289], ["Ga", 0.2977, 0.9485, 0.0935], ["O", 0.8693, 0.5881, 0.6974], ["O", 0.0168, 0.8433, 0.6362], ["O", 0.8644, 0.369, 0.5583], ["La", 0.0175, 0.9784, 0.0148], ["O", 0.4402, 0.415, 0.9858], ["O", 0.3743, 0.7382, 0.5644], ["Ga", 0.0567, 0.19, 0.7768], ["La", 0.5766, 0.0155, 0.6071], ["La", 0.2267, 0.4404, 0.0184], ["O", 0.9928, 0.1417, 0.6427], ["O", 0.858, 0.1977, 0.3705], ["O", 0.8601, 0.5258, 0.203], ["O", 0.1145, 0.9055, 0.1877], ["O", 0.0192, 0.3819, 0.3393], ["La", 0.7397, 0.8805, 0.3742], ["O", 0.1453, 0.6051, 0.9243], ["La", 0.3843, 0.4402, 0.2903], ["O", 0.4498, 0.6068, 0.7672], ["Ga", 0.5552, 0.4997, 0.0513], ["O", 0.7882, 0.0108, 0.2291], ["Ga", 0.0136, 0.5058, 0.2467], ["La", 0.5192, 0.7141, 0.2001], ["La", 0.834, 0.8532, 0.7103], ["La", 0.1725, 0.1678, 0.2303], ["O", 0.341, 0.8156, 0.174], ["Ga", 0.7657, 0.5516, 0.3222], ["O", 0.7255, 0.7552, 0.8652], ["O", 0.1695, 0.8396, 0.4304], ["La", 0.036, 0.7035, 0.4842], ["La", 0.3458, 0.9179, 0.3633], ["Ga", 0.5777, 0.2513, 0.7953], ["La", 0.5383, 0.8247, 0.9238], ["O", 0.2994, 0.3059, 0.1634], ["O", 0.5424, 0.5049, 0.2034], ["O", 0.6169, 0.2114, 0.6481], ["O", 0.0546, 0.4482, 0.1066], ["O", 0.4979, 0.2955, 0.3667], ["O", 0.521, 0.8329, 0.368], ["O", 0.2877, 0.4195, 0.8075], ["O", 0.8697, 0.5875, 0.441], ["O", 0.015, 0.3205, 0.8462], ["O", 0.5579, 0.4037, 0.7688], ["O", 0.9583, 0.8168, 0.8742], ["La", 0.8166, 0.1685, 0.5836], ["Ga", 0.3227, 0.2853, 0.7289], ["O", 0.2086, 0.1841, 0.7217], ["O", 0.8825, 0.5767, 0.9261], ["La", 0.316, 0.5569, 0.6237], ["O", 0.3697, 0.3559, 0.6026], ["O", 0.7938, 0.0241, 0.9931], ["O", 0.5893, 0.1471, 0.1186], ["O", 0.7586, 0.0215, 0.6895], ["La", 0.129, 0.7675, 0.8054], ["La", 0.5528, 0.3759, 0.5408], ["O", 0.2225, 0.0937, 0.0376], ["O", 0.6241, 0.8521, 0.1078], ["O", 0.7935, 0.2387, 0.1346], ["O", 0.4811, 0.8966, 0.7469], ["O", 0.4415, 0.5315, 0.4625], ["O", 0.3408, 0.0532, 0.2168], ["O", 0.9358, 0.8686, 0.396], ["O", 0.1236, 0.0574, 0.3882], ["O", 0.2965, 0.5617, 0.1521], ["O", 0.4269, 0.2022, 0.8225], ["Ga", 0.8781, 0.1397, 0.2257], ["La", 0.6925, 0.5627, 0.8121], ["O", 0.6918, 0.8328, 0.5619], ["O", 0.6729, 0.0646, 0.4456], ["O", 0.3754, 0.9911, 0.5459], ["O", 0.1295, 0.611, 0.653], ["Ga", 0.7606, 0.9189, 0.1013], ["O", 0.6736, 0.6728, 0.3327], ["Ga", 0.8179, 0.5191, 0.5694], ["Ga", 0.0682, 0.9187, 0.3333], ["La", 0.6462, 0.2041, 0.2998], ["Ga", 0.8579, 0.7281, 0.9564], ["O", 0.2011, 0.8679, 0.9743], ["O", 0.6882, 0.228, 0.8947], ["O", 0.8707, 0.8098, 0.0871], ["O", 0.6657, 0.5371, 0.5967], ["Ga", 0.4356, 0.4719, 0.8404], ["O", 0.2375, 0.9004, 0.7152], ["O", 0.4181, 0.9796, 0.9895], ["La", 0.1228, 0.0044, 0.5806], ["La", 0.417, 0.1818, 0.0578], ["O", 0.5316, 0.6486, 0.0039]]}, "structure_after_r2scan": {"lattice_angstrom": [[12.057, 0.117, -0.086], [0.117, 11.564, -0.282], [-0.086, -0.282, 11.882]], "sites_fractional": [["La", 0.0252, 0.5101, 0.7915], ["La", 0.8855, 0.3895, 0.0403], ["O", 0.0933, 0.6275, 0.2926], ["Ga", 0.8947, 0.3499, 0.4072], ["Ga", 0.6991, 0.1487, 0.0344], ["O", 0.0666, 0.0529, 0.8456], ["La", 0.2687, 0.0549, 0.8539], ["Ga", 0.3735, 0.8744, 0.6376], ["O", 0.7028, 0.4211, 0.973], ["O", 0.0006, 0.1385, 0.1417], ["La", 0.5635, 0.6937, 0.4988], ["O", 0.7499, 0.4056, 0.369], ["La", 0.1723, 0.7076, 0.1249], ["Ga", 0.298, 0.9458, 0.0865], ["O", 0.8722, 0.6003, 0.7004], ["O", 0.0209, 0.8451, 0.6363], ["O", 0.8741, 0.377, 0.5637], ["La", 0.011, 0.9756, 0.0138], ["O", 0.4417, 0.399, 0.9852], ["O", 0.3784, 0.7389, 0.5573], ["Ga", 0.0431, 0.1931, 0.781], ["La", 0.5837, 0.0205, 0.6155], ["La", 0.2349, 0.4265, 0.0191], ["O", 0.9872, 0.1435, 0.6418], ["O", 0.8653, 0.1937, 0.3715], ["O", 0.8756, 0.5174, 0.2047], ["O", 0.1063, 0.905, 0.184], ["O", 0.0293, 0.3784, 0.3514], ["La", 0.7532, 0.8794, 0.3749], ["O", 0.1346, 0.607, 0.935], ["La", 0.3999, 0.446, 0.2851], ["O", 0.4003, 0.6505, 0.7969], ["Ga", 0.5736, 0.4642, 0.042], ["O", 0.791, 0.006, 0.2261], ["Ga", 0.0253, 0.4937, 0.2502], ["La", 0.5249, 0.7123, 0.1862], ["La", 0.8369, 0.8452, 0.7077], ["La", 0.1705, 0.1816, 0.2271], ["O", 0.3428, 0.8102, 0.1619], ["Ga", 0.7777, 0.5533, 0.3187], ["O", 0.7253, 0.749, 0.8617], ["O", 0.1714, 0.8435, 0.4265], ["La", 0.0448, 0.702, 0.4812], ["La", 0.3437, 0.9206, 0.359], ["Ga", 0.5516, 0.2669, 0.8069], ["La", 0.5218, 0.8085, 0.9037], ["O", 0.3105, 0.3076, 0.1715], ["O", 0.5588, 0.4985, 0.1913], ["O", 0.6213, 0.2248, 0.6701], ["O", 0.0709, 0.4175, 0.1173], ["O", 0.5039, 0.2994, 0.3712], ["O", 0.5123, 0.8228, 0.3548], ["O", 0.2869, 0.4406, 0.8147], ["O", 0.8684, 0.6031, 0.4472], ["O", 0.9901, 0.3241, 0.8562], ["O", 0.5364, 0.4253, 0.7757], ["O", 0.9604, 0.8066, 0.8699], ["La", 0.8134, 0.1741, 0.5865], ["Ga", 0.3097, 0.3014, 0.7297], ["O", 0.1902, 0.2054, 0.7297], ["O", 0.8813, 0.5653, 0.9301], ["La", 0.3176, 0.5653, 0.6303], ["O", 0.3573, 0.3598, 0.6008], ["O", 0.7879, 0.0242, 0.9915], ["O", 0.5906, 0.127, 0.1437], ["O", 0.7666, 0.0245, 0.6906], ["La", 0.1373, 0.7721, 0.8032], ["La", 0.5423, 0.3758, 0.5511], ["O", 0.2234, 0.115, 0.0342], ["O", 0.6234, 0.84, 0.0884], ["O", 0.7871, 0.2394, 0.1365], ["O", 0.4958, 0.8891, 0.7336], ["O", 0.4475, 0.5302, 0.4664], ["O", 0.3324, 0.0498, 0.2123], ["O", 0.9435, 0.8791, 0.3997], ["O", 0.1298, 0.0663, 0.3852], ["O", 0.3056, 0.5609, 0.1435], ["O", 0.4083, 0.2045, 0.8062], ["Ga", 0.8778, 0.1376, 0.2226], ["La", 0.704, 0.5485, 0.8187], ["O", 0.6951, 0.8346, 0.555], ["O", 0.6789, 0.0699, 0.4534], ["O", 0.3873, 0.9958, 0.543], ["O", 0.1318, 0.6115, 0.6521], ["Ga", 0.7544, 0.9146, 0.0935], ["O", 0.6819, 0.6768, 0.3211], ["Ga", 0.817, 0.5287, 0.5701], ["Ga", 0.0704, 0.9253, 0.331], ["La", 0.6562, 0.208, 0.3093], ["Ga", 0.8595, 0.724, 0.95], ["O", 0.1959, 0.8741, 0.9748], ["O", 0.5994, 0.1965, 0.9312], ["O", 0.8717, 0.81, 0.0817], ["O", 0.6666, 0.5387, 0.6032], ["Ga", 0.4314, 0.5114, 0.8664], ["O", 0.2438, 0.9076, 0.7113], ["O", 0.4108, 0.9723, 0.9795], ["La", 0.119, 0.0075, 0.5776], ["La", 0.4299, 0.1756, 0.0612], ["O", 0.543, 0.6043, 0.9653]]}, "run_times": ["r²SCAN and HSE06 on the channel's crystal in our DFT code (8 atoms): 8 s on 16 vCPUs (Intel Xeon).", "melt, quench and vibrations of the glass with PET-MAD, 6 runs (100 atoms): 925 to 2,149 s each on 4 vCPUs (AMD EPYC, Intel Xeon).", "r²SCAN relaxation of the glass in our DFT code, 6 runs (100 atoms): 144 to 600 s each on 16 vCPUs (AMD EPYC).", "levels of the glass in our DFT code, once with HSE06 and twice with dielectric-dependent PBE0, 6 runs (100 atoms): 343 to 1,923 s each on 16 vCPUs (AMD EPYC, Intel Xeon).", "melt and quench of the insulator on the channel with PET-MAD, 10 runs (275 atoms): 836 to 1,544 s each on 16 vCPUs (AMD EPYC, Intel Xeon).", "r²SCAN relaxation of the stack in our DFT code, 10 runs (371 atoms): 251 to 523 s each on 16 vCPUs (AMD EPYC, Intel Xeon)."]}